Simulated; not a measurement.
{"formula": "CeSi", "space_group": "Pnma", "property": "relaxed structure and ground state", "method": {"name": "vdW-DF2", "program": "VASP 6.6.1", "in_general": "The crystal is relaxed with density functional theory in VASP, a plane-wave PAW code, using vdW-DF2, a nonlocal van der Waals functional, with spin. DFT starts from a learned potential's guess (PET-MAD or PET-OMat) where that lies near the starting structure, and from the starting structure too where the guess goes far. A few collinear magnetic orders are tried wherever a moment survives, and the relaxation keeps the starting symmetry unless such an order lowers it. All this is at 0 K, for perfectly ordered crystals, without zero-point energy, spin–orbit coupling or a Hubbard U. VASP gives the energies, forces and stresses, and our own optimiser moves the atoms and the cell, with the stress corrected for the finite cutoff.", "caveats": ["A partly filled f shell can have several states, which VASP didn't search, so this one may not be the lowest. We haven't tested this functional against measurements on such crystals."]}, "notes": ["Ce's 4f electrons are in the valence. Functionals often place such levels poorly, and we haven't tested vdW-DF2 on them.", "A partly filled f shell can have several states, which VASP didn't search, so this one may not be the lowest. We haven't tested this functional against measurements on such crystals."], "caution": "Some of these results are doubtful; see the notes after them.", "structure": {"cell": {"a": 8.458, "b": 4.007, "c": 6.087}, "sites": [["Ce", "4c", 0.1789, 0.25, 0.1116], ["Si", "4c", 0.0343, 0.25, 0.6192]], "relaxed_in": "vdW-DF2", "starting_structure": "a measured one from the Crystallography Open Database", "before_relaxation": {"space_group": "Pnma", "cell": {"a": 8.3, "b": 3.955, "c": 5.952}, "sites": [["Ce", "4c", 0.1794, 0.25, 0.113], ["Si", "4c", 0.0336, 0.25, 0.6205]]}}, "values": {"volume_Å3_per_atom": 25.79, "density_g_per_cm3": 5.42, "formation_energy_eV_per_atom": -0.542, "band_gap_eV": 0.0, "magnetic_order": "ferromagnetic", "net_spin_moment_μB_per_formula_unit": 1.27, "largest_atomic_spin_moment_μB": 1.01}, "measured": ["Measured at an unlisted temperature: a = 8.300 Å, b = 3.955 Å and c = 5.952 Å (Schobinger-Papamantellos and Buschow, Journal of Magnetism and Magnetic Materials 130, 242, 1994; COD 1528027). The relaxed volume is 5.6% larger. In the measured cell, the relaxed fractional coordinates put every atom within 0.01 Å of its measured place."], "notes_on_the_results": {"notes": ["Relaxed CeSi: space group Pnma, 8 atoms in the primitive cell, 25.79 Å³ per atom, 5.42 g/cm³", "Neighbours: Ce has 7 Si at 3.15 to 3.32 Å and 6 Ce (4 at 3.84 and 2 at 3.88 Å). Si has 2 Si at 2.54 Å (104° apart) and 7 Ce at 3.15 to 3.32 Å.", "Formation energy: −0.542 eV per atom, from fcc Ce (space group Fm-3m) and Si (space group Fd-3m).", "Magnetism: undecided, since the states that were compared may fill their orbitals differently. The results here are for the one that ends lowest, which is ferromagnetic, with a net moment of 1.27 μB per formula unit (μ₀M = 0.286 T). The moments within atomic spheres, whose radii are about 0.4 of each atom's shortest bond and so grow with it, are Ce 1.01 μB.", "This is the lowest state found from 14 collinear starts. On the structure relaxed from parallel spins, rougher runs with fewer k-points give the states these energies in meV per Ce, by the share of Ce–Ce pairs that are opposed: half at 3.84 Å, half at 3.90 Å and all at 4.56 Å, −18.5; half at 3.84 Å, none at 3.90 Å and half at 4.56 Å, −9.3; half at 3.84 Å, all at 3.90 Å and half at 4.56 Å, −5.6; half at 3.84 Å, half at 3.90 Å and none at 4.56 Å, −0.1; parallel, 0; all at 3.84 Å, none at 3.90 Å and all at 4.56 Å, +23. With each relaxed and with the full k-points, the best other state lies 18.8 meV per Ce higher. The list leaves out further states, from +6.8 up.", "The list has an opposed order 18.5 meV per Ce below parallel spins, and no final run has, so they probably reached different fillings of the orbitals. The order is in doubt, and the difference isn't counted as a coupling of the spins.", "Band gap (vdW-DF2): none, so it is a metal. The density of states at the Fermi level, averaged over about 0.1 eV, is 3.11 per eV per atom. Its spin polarisation is 61%, in favour of the majority spin."], "on_the_method": {"caveats": ["The list has an opposed order 18.5 meV per Ce below parallel spins, and no final run has, so they probably reached different fillings of the orbitals.", "The order is in doubt, and the difference isn't counted as a coupling of the spins."]}}, "run_times": {"this_calculation": ["VASP, vdW-DF2 single point, 13 runs (8 atoms): from 74 s (120 k-points, light settings) to 34 min (120 k-points, spin-polarised, light settings) on 16 vCPUs, summing to 2.9 h.", "VASP, vdW-DF2 single point, 11 runs (16 atoms, spin-polarised): from 7.0 min (60 k-points, light settings) to 87 min (64 k-points, light settings) on 32 vCPUs, summing to 5.1 h.", "The learned potential PET-OMat, finite-difference Hessian to precondition DFT's relaxation, 4 runs: from 8 s (8 atoms) to 12 s (16 atoms) on 4 vCPUs, summing to 40 s.", "VASP, vdW-DF2 relaxation, 3 runs (8 atoms, spin-polarised, 5 steps): from 12 min (96 k-points) to 40 min (256 k-points) on 16 vCPUs (AMD EPYC), summing to 78 min.", "VASP, vdW-DF2 relaxation, 2 runs (16 atoms, 48 k-points, spin-polarised): 27 min (4 steps) and 45 min (5 steps) on 32 vCPUs.", "VASP, vdW-DF2 single point with band energies (8 atoms, 256 k-points, bands at 135 k-points, spin-polarised): 36 min on 16 vCPUs (AMD EPYC).", "Together these used 280 vCPU-hours."]}}